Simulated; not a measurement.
{"property": "core-level binding energies and their shifts (XPS)", "surface": "β-Si₃N₄(0001) with 6.0 OH and 6.0 NH per nm²", "species": "GaEt3 (triethylgallium), adsorbed whole. Its Ga is bonded to 1 O of the surface.", "structure_from": "r²SCAN+rVV10 in our DFT code relaxed it, after a search with a learned potential. It's the lowest structure found in which the adsorbate stays whole, and its reactions, which may lead lower, weren't searched for. In that functional it lies at -0.94 eV from the clean slab and the free adsorbate.", "series": ["Core levels after adsorption of GaEt3 on β-Si₃N₄(0001), changing how the surface is ended"], "slab": "The slab was cut from the bulk crystal, with five atomic planes. Its lowest layers are held at the bulk's places, and their cut bonds are capped with H. Its top was annealed with the learned potential PET-MAD-S 1.6, and r²SCAN+rVV10 then chose among several forms. Here its cell has 45 Si, 60 N, 51 H, 9 O, Ga and 6 C in all, on 1.50 nm², which makes 0.67 of the added species per nm². The crystal's own narrow channels run straight through the slab, to its held back. Its lowest empty level lies at its back. The clean face is metastable, as a rearranged form of a slab of 150 atoms lies about 5.2 eV lower in r²SCAN+rVV10.", "definition": "A binding energy is the energy that takes one electron out of that atom's core shell, with the other electrons relaxed and the nuclei held, as in the main line of an X-ray photoelectron spectrum (XPS). It counts from the clean face's vacuum level, with the substrate's own lines held where they are on the clean face, as spectra are aligned in practice. A measured spectrum counts from the sample's Fermi level, and so lies several eV lower, so it's the distances between the lines here, the substrate's included, that compare with one. A shift is this line less the other, so that a positive one is a higher binding energy. Its initial-state part is the change in the depth of the shell's Kohn–Sham level without a hole, and its final-state part is the rest, which is negative where the hole is better screened. Satellites, multiplets and vibrations are left out.", "method": "Plane-wave PAW DFT in VASP 6.6.1, in r²SCAN, HSE06 and PBEsol, all on that one structure, with a cutoff of 450 eV, real-space projectors, Gaussian smearing of 0.05 eV, the Γ point, and the Coulomb kernel cut off across the vacuum. The PAW files are Si_GW, N_GW, H, O, Ga_d and C. Each energy is the difference of two self-consistent total energies, with and without the hole (ΔSCF). The hole is spherical and has no spin, and the rest of the core is frozen. The runs have no spin. The electron leaves the slab. Our own classical correction turns the thin slab, with a hole in every cell, into a thick solid with one hole. It treats the hole as a charge in a layered dielectric (after Komsa and Pasquarello, Phys. Rev. Lett. 110, 095505, 2013), whose permittivity is the slab's own answer to a field in r²SCAN. With a hole the bands' fillings are held, with few or no empty bands, so VASP's warnings of too few bands and of their order are expected. The energy is minimised until a step gains under 3 meV, or for at most 16 steps (twice, if those still gain over 30), in PBEsol from the ground state's orbitals, and then in each other functional from the last one's. That aims at the state which grows out of the ground state, though where the hole pulls an empty level down, electrons can drift into it. Charges are Bader's, from critic2, and count the hole's own. They're only a rough guide to a shift, since a hole makes its atom's basin swell, and the border between two atoms of one element moves easily. So a species' gain of Bader electrons overstates what the hole draws from the slab, most of all where its atom is bonded to the surface. A bond here is a distance within about 0.4 Å of the sum of two covalent radii.", "scale": "The calculation gives only differences, so each functional is made to match one measured line of each element, which no shift depends on: Ga 2p3/2 at 1116.4 eV from the Fermi level in gallium (as given by the X-Ray Data Booklet), with HSE06 made to match r²SCAN on GaMe3 gas instead; C 1s at 290.84 eV in CH4 gas (as given by Wang and Chong, 2025); O 1s at 539.9 eV in H2O gas (as given by Ozaki et al., 2016); N 1s at 405.52 eV in NH3 gas (as given by Jana and Herbert, 2023); Si 2p3/2 at 107.1 eV in SiH4 gas (our estimate from the 107.3 eV that Ozaki et al., 2016 give for Si 2p, which we take for the doublet's centre). ", "known_errors": "Our lab check was on OH, water and small molecules on oxides, half of them on TiO₂. r²SCAN missed 14 measured shifts between two lines of one element in one sample by 0.30 eV on average, or 11% of their mean size (HSE06 by 0.31 eV and PBEsol by 0.29 eV), and by 1.1 at most, and had the right sign in 14 of the 14 of 0.2 eV or more. It missed 4 distances between lines of unlike elements by 0.34 eV on average, or 0.16% (HSE06 by 0.26 eV and PBEsol by 0.53 eV), and by 0.5 at most. That met our own marks. It had no case like this one, with such a species on this sort of substrate, so these values' errors may be larger. The scale of Ga is set in a metallic crystal, and carries over to other materials less well. On such scales r²SCAN's binding energies of gases were off from measurements by -0.1 to +0.1 eV for Sn, -1.2 to -0.3 eV for Ti, -1.1 to -0.3 eV for Cr, +0.3 to +0.4 eV for Fe and +0.2 to +0.9 eV for Co (at most 0.3%), and no other element was tested. A distance between such a line and another element's has that error too, and shifts between like compounds should be surer. On the molecules by which we chose the PAW files, r²SCAN's shifts differed on average from those of all-electron PySCF, whose whole core relaxes, by 0.04 eV for Ga (2%; 4 molecules; 0.29 eV in the final-state part alone), 0.05 eV for C (1%; 10 molecules; 0.03 eV in the final-state part alone), 0.03 eV for O (2%; 8 molecules; 0.05 eV in the final-state part alone), 0.04 eV for N (1%; 8 molecules; 0.02 eV in the final-state part alone) and 0.18 eV for Si (7%; 6 molecules; 0.11 eV in the final-state part alone). In tests on a few insulators and semiconductors, a line moved by 0.03 eV on average and 0.16 at most with the holes twice as far apart, at the same coverage (21 holes, in PBEsol); by 0.03 eV on average and 0.10 at most with a thicker slab (9 holes, in PBEsol); by 0.01 eV on average and 0.08 at most with a finer k-mesh (15 holes, in PBEsol); by 0.03 eV on average and 0.13 at most with a cutoff of 600 eV and exact projectors (9 holes, in r²SCAN). Between our thin slabs of one compound, the distance of the substrate's own lines from each other varies by up to about 0.4 eV (0.7 in SrTiO₃). No shift of a surface species from a free molecule was checked against measurements, and such a one also has the error of the face's vacuum level. The lines are for this coverage, and include the field of the species in the other cells. In three PBEsol tests outside metals, a quarter of the coverage moved a line by 0.14 to 0.37 eV, or 14 to 27% of the species' change to the vacuum level. A line also depends on its structure: bonds 0.02 Å shorter moved one molecule's Hf 4f by 0.22 eV.", "substrate": {"about": "Its own lines are of a hole on one atom near the clean slab's middle, which is only 4 Å under its outermost atoms, moved by their initial-state shifts to the mean of that element's atoms there.", "binding_energy_eV": {"Si 2p3/2": {"r²SCAN": 107.09, "HSE06": 107.14, "PBEsol": 106.93}, "N 1s": {"r²SCAN": 402.82, "HSE06": 402.9, "PBEsol": 402.92}}, "standard_deviation_of_those_atoms'_levels_in_r²SCAN_eV": {"Si": 0.03, "N": 0.1}, "electronic_permittivity_in_the_slab's_middle_in_r²SCAN": 4.0, "change_of_the_vacuum_level_from_the_clean_face's_in_r²SCAN_eV": 0.0}, "lines": [{"line": "Ga 2p3/2", "atom": "Ga1", "which_is": "Ga in GaEt3, bonded to 3 C, and to O of the surface", "atoms_like_it_with_itself": 1, "bond_lengths_ang": {"C": [1.97, 1.98, 1.99], "surface O": [2.28]}, "height_over_the_clean_face's_outermost_heavy_atom_ang": 2.3, "binding_energy_eV": {"r²SCAN": 1121.54, "HSE06": 1121.53, "PBEsol": 1121.41}, "shifts": [{"from": "free GaEt3's Ga bonded to 3 C", "eV": {"r²SCAN": -1.22, "HSE06": -1.23, "PBEsol": -1.25}, "initial-state_part_in_r²SCAN_eV": -0.33, "final-state_part_in_r²SCAN_eV": -0.89}], "in_r²SCAN": {"bader_charge_without_and_with_the_hole_e": [1.28, 1.54], "species'_gain_of_bader_electrons_with_the_hole": 0.1, "correction_for_the_hole's_images_already_included_eV": 2.43}}, {"line": "C 1s", "atom": "C2", "which_is": "C in GaEt3, bonded to 2 H, C and Ga", "atoms_like_it_with_itself": 3, "bond_lengths_ang": {"H": [1.1, 1.1], "C": [1.53], "Ga": [1.99]}, "height_over_the_clean_face's_outermost_heavy_atom_ang": 2.5, "binding_energy_eV": {"r²SCAN": 288.61, "HSE06": 288.63, "PBEsol": 288.7}, "shifts": [{"from": "free GaEt3's C bonded to 2 H, C and Ga", "eV": {"r²SCAN": -0.88, "HSE06": -0.89, "PBEsol": -0.9}, "initial-state_part_in_r²SCAN_eV": -0.05, "final-state_part_in_r²SCAN_eV": -0.83}], "in_r²SCAN": {"bader_charge_without_and_with_the_hole_e": [-0.35, -1.17], "species'_gain_of_bader_electrons_with_the_hole": 0.07, "range_of_the_like_atoms'_initial-state_shifts_from_this_one_eV": [-0.09, 0.09], "correction_for_the_hole's_images_already_included_eV": 2.45}}, {"line": "C 1s", "atom": "C3", "which_is": "C in GaEt3, bonded to 3 H and C", "atoms_like_it_with_itself": 1, "bond_lengths_ang": {"H": [1.09, 1.09, 1.09], "C": [1.53]}, "height_over_the_clean_face's_outermost_heavy_atom_ang": 2.7, "binding_energy_eV": {"r²SCAN": 289.29, "HSE06": 289.3, "PBEsol": 289.28}, "shifts": [{"from": "free GaEt3's C bonded to 3 H and C", "eV": {"r²SCAN": -1.03, "HSE06": -1.04, "PBEsol": -1.06}, "initial-state_part_in_r²SCAN_eV": -0.17, "final-state_part_in_r²SCAN_eV": -0.86}], "in_r²SCAN": {"bader_charge_without_and_with_the_hole_e": [0.0, -1.08], "species'_gain_of_bader_electrons_with_the_hole": 0.05, "correction_for_the_hole's_images_already_included_eV": 2.49}}, {"line": "C 1s", "atom": "C4", "which_is": "C in GaEt3, bonded to 3 H and C", "atoms_like_it_with_itself": 2, "bond_lengths_ang": {"H": [1.09, 1.09, 1.1], "C": [1.53]}, "height_over_the_clean_face's_outermost_heavy_atom_ang": 1.8, "binding_energy_eV": {"r²SCAN": 289.53, "HSE06": 289.54, "PBEsol": 289.52}, "shifts": [{"from": "free GaEt3's C bonded to 3 H and C", "eV": {"r²SCAN": -0.79, "HSE06": -0.8, "PBEsol": -0.82}, "initial-state_part_in_r²SCAN_eV": 0.29, "final-state_part_in_r²SCAN_eV": -1.08}], "in_r²SCAN": {"bader_charge_without_and_with_the_hole_e": [0.02, -1.09], "species'_gain_of_bader_electrons_with_the_hole": 0.06, "range_of_the_like_atoms'_initial-state_shifts_from_this_one_eV": [0.0, 0.17], "correction_for_the_hole's_images_already_included_eV": 2.37}}, {"line": "O 1s", "atom": "O5", "which_is": "surface O bonded to H and Si, and to Ga of the species", "atoms_like_it_with_itself": 1, "bond_lengths_ang": {"H": [0.99], "Si": [1.65], "species Ga": [2.28]}, "hydrogen_bonds": ["donated to N, 1.82 Å from the H"], "height_over_the_clean_face's_outermost_heavy_atom_ang": 0.0, "binding_energy_eV": {"r²SCAN": 537.98, "HSE06": 537.97, "PBEsol": 537.92}, "in_r²SCAN": {"bader_charge_without_and_with_the_hole_e": [-1.5, -0.92], "correction_for_the_hole's_images_already_included_eV": 2.13}}], "agreement_of_the_functionals": {"shifts_whose_sign_they_agree_on": 4, "shifts_whose_sign_they_disagree_on": 0, "their_mean_span": "0.03 eV, or 3% of the shifts' mean size"}, "clean_face's_top_atoms'_binding_energies_in_r²SCAN_eV": ["O bonded to H and Si, 0.0 Å deep: 537.84"], "structure": {"about": "In Å, with z along the outward normal. The atoms with lines are numbered, and the rest of the species and the slab's nearest atoms follow.", "cell_ang": [[13.158, 0.0, 0.0], [-6.579, 11.395, 0.0], [0.0, 0.0, 22.0]], "atoms": ["Ga1 0.00 0.00 0.00", "C2 -1.07 1.65 0.26", "C3 2.64 -1.26 0.45", "C4 -2.47 -1.47 -0.43", "O5 -0.06 0.20 -2.27", "C -0.32 2.92 -0.13", "H -0.88 3.84 0.07", "H 0.64 3.01 0.38", "H -0.07 2.91 -1.20", "H -2.02 1.60 -0.27", "H -1.34 1.70 1.32", "C 1.94 0.09 0.32", "H 2.52 -1.87 -0.45", "H 3.72 -1.16 0.62", "H 2.23 -1.85 1.28", "H 2.09 0.68 1.24", "H 2.42 0.68 -0.47", "C -1.03 -1.69 0.04", "H -2.96 -0.68 0.15", "H -2.50 -1.13 -1.47", "H -3.09 -2.37 -0.36", "H -0.53 -2.47 -0.55", "H -1.03 -2.07 1.07", "H -0.83 0.78 -2.47", "Si 0.96 0.17 -3.56", "H -1.61 3.79 -1.98", "H 1.72 3.09 -2.25", "H -1.53 -3.67 -2.20", "H -2.72 0.64 -2.94", "H -3.86 -2.33 -2.91", "H -0.72 -1.93 -2.90", "O -2.46 -3.95 -2.23", "O 1.94 4.03 -2.26", "H -4.91 -0.73 -2.27", "O 1.84 -3.61 -2.25", "H 2.75 1.46 -2.94", "O 4.16 -0.10 -2.26", "N -2.21 1.25 -3.57", "O -4.73 0.22 -2.24", "N 1.99 -1.19 -3.40", "N 0.01 0.24 -5.01", "N 1.98 1.54 -3.60", "O -2.54 3.72 -2.23", "N -0.37 -2.58 -3.61", "H 3.91 -3.17 -2.92", "N -0.35 4.98 -3.60", "Si -1.71 0.39 -5.00"]}, "run_times": ["the ground state of a slab in VASP, in PBEsol and then r²SCAN and then HSE06, with its answer to a field (172 atoms): 1,587 s on 16 vCPUs (Intel Xeon).", "a core hole of a slab in VASP, in PBEsol and then r²SCAN and then HSE06, 5 runs (172 atoms): 791 to 1,079 s each on 16 vCPUs (AMD EPYC, Intel Xeon)."]}